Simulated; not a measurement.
{"formula": "MgAl2GeO6", "space_group": "C2/c", "property": "Bader charges", "method": {"name": "r²SCAN, with Bader's analysis of the density", "program": "our DFT code", "known_error": "In our tests on over 100 crystals, our DFT code's and VASP's mean charges of an element differed by 0.01 e in the median, and by about 0.3 e at most, in perchlorates, where our DFT code's match a calculation with all the electrons."}, "notes": ["Sites are numbered by element in the order of the structure's list, and are given only where an element's atoms differ by 0.05 e or more.", "A Bader charge is not an oxidation state: in a salt it's usually smaller, and in an alloy it also counts how the atoms share the space.", "Our own script averages the atoms' charges, and gives any maximum of the density on a bond between two like atoms of a non-metal or metalloid to those atoms.", "The remaining notes are on the crystal's structure and ground state.", "The gap in r²SCAN is typically 20 to 30% too narrow, by our tests."], "structure": {"cell": {"a": 8.76, "b": 10.169, "c": 5.536, "beta": 115.11}, "sites": [["Mg", "4e", 0, 0.1004, 0.25], ["Al", "8f", 0.1333, 0.4214, 0.1778], ["Ge", "4e", 0, 0.8134, 0.25], ["O", "8f", 0.1064, 0.2509, 0.0707], ["O", "8f", 0.1165, 0.4382, 0.4812], ["O", "8f", 0.1288, 0.0755, 0.6719]], "relaxed_in": "r²SCAN", "starting_structure": "a calculated one from the Alexandria database"}, "values": {"mean_charges_e": {"Mg": 1.78, "Al": 2.58, "Ge": 2.45, "O": -1.56}, "charges_of_unlike_sites_e": {"O1": -1.46, "O2": -1.71, "O3": -1.52}, "mean_basin_volumes_Å3": {"Mg": 5.3, "Al": 3.3, "Ge": 8.1, "O": 15.3}}, "ground_state": {"method": "r²SCAN", "program": "our DFT code", "energy_above_hull_meV_per_atom": 116, "magnetic_order": "none"}, "run_times": {"this_property": ["Our DFT code, r²SCAN single point with Bader charges (20 atoms, 175 k-points): 9 s on 16 vCPUs (AMD EPYC)."]}}